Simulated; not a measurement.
{"formula": "SrCaGe4", "space_group": "Immm", "property": "optical response and colour of a metal", "method": {"name": "r²SCAN", "program": "dft", "known_error": "In our tests on 21 metals, its reflectance near 633 nm missed the measured one by 4 percentage points in the median, but by 19 to 28 in copper, TiN and AuAl₂, and in an earlier test by 38 in VN."}, "notes": ["The spectrum is that of independent particles, without local fields or spin–orbit coupling. The free electrons' damping isn't calculated, but taken as 0.1 eV. The transitions between bands are smeared by 0.1 eV, and their lifetimes, which would smooth peaks and dips, are left out.", "A reflectance is a flat surface's at normal incidence, and the colour is that of its mirror reflection in daylight. They and ε are means over polarisations. The film is free-standing and has that mean ε, and the sunlight is AM1.5G. The sphere is far smaller than the wavelength, and a value for a range is a mean over photon energy. The dip is the lowest clear local minimum from 390 to 750 nm, and its place is only rough.", "The lowest plasmon is taken as the first energy at which ε₁ rises through zero with an ε₂ under 2, or under 5 if that zero is sharp. The strongest peak of energy loss can lie far higher. Over 8 eV ε₁ often grazes zero, so the plasmon can be many eV wide, and another zero could have counted. Its energy hasn't been tested against measurement."], "values": {"unscreened_plasma_energy_of_free_electrons_eV": 5.3, "least_unscreened_plasma_energy_over_polarisations_eV": 3.67, "polarisation_of_plasmon_and_onset": "along b", "lowest_plasmon_eV": 12.94, "interband_onset_eV": null, "reflectance_percent": {"450 nm": 48, "550 nm": 39, "633 nm": 38, "650 nm": 38}, "permittivity_at_633_nm": {"ε1": -0.07, "ε2": 10}, "dip_in_reflectance": {"wavelength_nm": 590, "reflectance_percent": 38}, "interband_ε2": {"0.5 eV": 39, "0.75 eV": 29, "1 eV": 22, "1.25 eV": 12, "1.5 eV": 9.7, "2 eV": 9.5, "3 eV": 12, "5 eV": 6.9}, "plasmonic_quality_−ε1/ε2_at_633_nm": 0.01, "colour_CIELAB": {"L*": 69, "a*": 2, "b*": -9, "C*": 9}, "sunlight_absorbed_by_an_opaque_piece_percent": 45, "daylight_through_a_10_nm_film_percent": 38, "width_of_hyperbolic_range_eV": 0.4, "absorption_of_a_small_sphere_in_water_um2_per_um3": {"400 to 700 nm": 12, "700 to 1350 nm": 13}, "mean_interband_ε2_from_800_to_2500_nm": 21}, "structure": {"cell": {"a": 4.02, "b": 8.298, "c": 8.847}, "sites": [["Sr", "2a", 0, 0, 0], ["Ca", "2c", 0.5, 0.5, 0], ["Ge", "8l", 0, 0.3392, 0.2413]], "relaxed_in": "r²SCAN", "starting_structure": "a calculated one from the Alexandria database"}, "ground_state": {"method": "r²SCAN", "program": "dft", "energy_above_hull_meV_per_atom": 108, "magnetic_order": "none"}, "notes_on_the_results": {"notes": ["The free electrons' plasma energy is 5.30 eV (4.9 along a, 6.9 along b and 3.7 along c). The plasmon is given for light polarised along b, where the crystal conducts best. With the transitions between bands, the lowest plasmon lies at 12.94 eV, where that polarisation's ε₁ rises through zero and ε₂, with the free electrons' part, is 0.20.", "Up to 8 eV, the mean ε₂ of the transitions between bands has a local peak of 15 at 2.7 eV. For light polarised along b, the ε₂ of the transitions between bands is already over 1 at 0.3 eV, the lowest energy that is looked at, so no onset is given. A clear window, in which it stays under 1 just above the plasmon, is looked for only where the plasmon lies under 5 eV.", "At 633 nm, by axis, ε is 8.7 + 9.9i along a, −11 + 18i along b and 1.8 + 2.2i along c. Depending on the polarisation, it reflects 36% along a, 66% along b and 12% along c, a contrast of 54 points.", "Between 0.5 and 5 eV, a small sphere of it in water absorbs with its most prominent peak at 1.52 eV, where its cross-section for each volume is 21 μm² per μm³ and ε is −2.8 + 3.4i for the polarisation that absorbs most. By 5 eV that cross-section has risen further, to 68. The sphere's plasmon needs ε₁ near −3.5 and a small ε₂.", "From 3.12 eV to 3.52 eV the crystal is hyperbolic: ε₁ is negative for one polarisation and positive for another, and in both larger in size than ε₂. The loss matters least at 3.27 eV, where ε is 0.89 + 17i along a, −10 + 8.9i along b and 5.3 + 4.6i along c. Its lower end is set by the positive ε₁, and just beyond it ε is 4.8 + 4.9i along c. Its upper end is set by the negative ε₁, and just beyond it ε is −8.0 + 8.0i along b."]}, "run_times": {"this_property": ["r²SCAN single point with independent-particle optics (6 atoms, 432 k-points, 216-point k-mesh for the optics, 92 bands, k·p interpolation between the k-points): 60 s on 4 vCPUs (AMD EPYC)."]}}